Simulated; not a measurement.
{"reaction": "SrCp2 + H2O → SrCp(OH) + CpH", "what": "Exchange of Cp in bis(cyclopentadienyl)strontium with H2O, in the gas", "ligands": {"Cp": "cyclopentadienyl", "OH": "hydroxo"}, "about": "Each species is calculated as one uncharged molecule in vacuum, in its lowest form found, whatever its form in a real solid, liquid or vapour. Molecules are chosen to fill series, and some have never been made.", "series": ["Exchange of Cp in MCp2 with H2O, in the gas", "Exchange of X in SrX2 with H2O, in the gas", "Exchange of Cp in SrCp2 with a co-reactant, in the gas"], "method": {"program": "The DFT code, in Gaussian basis sets, with all electrons and scalar relativity (X2C).", "structures": "Shapes, conformers and spins were searched with the learned potential OrbMol-v2. The lowest few of each spin were then relaxed in PBE0-D3(BJ), which also gave the harmonic vibrations. That used x2c-TZVPPall on C and H, and the energies' basis on other atoms.", "energies": "Single points on those structures, each with a search for lower electronic states, in x2c-TZVPPall (quadruple zeta from K on) with added diffuse functions, and with no counterpoise correction. Open shells are unrestricted, and so is a singlet where that lowers it. Each species has the spin that is lowest in ωB97M-V, which is the main method. ωB97M(2) is a double hybrid.", "CCSD(T)": "On restricted Hartree–Fock orbitals, in x2c-TZVPPall, plus MP2's change on going to x2c-QZVPPall with added diffuse functions. Hf to Hg instead have cc-pwCVTZ-PP and cc-pwCVQZ-PP, with core potentials. The valence is correlated, with any shells just under it, and the rest is frozen. It isn't extrapolated to a complete basis.", "thermal_terms": "An ideal gas at 1 bar, of rigid rotors with PBE0-D3(BJ)'s unscaled harmonic vibrations. The entropy of modes under about 100 cm⁻¹ is damped by Grimme's formula. Only one conformer counts, so entropies and free energies of floppy molecules are rough. All the methods share these terms, and the spin–orbit shift.", "charges_and_bond_orders": "Intrinsic charges and spin populations come from the DFT code's own form of intrinsic atomic orbitals, and bond orders are Wiberg–Mayer indices in similar orbitals.", "spin_orbit_coupling": "Its shift is that of self-consistent two-component PBE0, in a triple-zeta basis with spin–orbit core potentials on heavy atoms. A light degenerate radical has its first-order lowering instead, and a free F, Cl or Br atom has its hydride's shift plus that lowering (an atom's from the DFT code's built-in PBE atom)."}, "check_against_measurements": "This reaction counts as unchecked, as the check had too few cases like it. On 30 measured exchange enthalpies (nearly all the mean, per ligand, of replacing all of a centre's halides, methyls or hydrides with HF or water), ωB97M-V is off by a mean of 5 kJ/mol (11%), and passes the marks that were set beforehand.", "check_of_the_search": "Of 139 random reactions that were searched again, with 2.5 times the effort and other random starts, 0 of 263 species and 2 of 32 saddles came out over 4 kJ/mol lower. The largest fall in a barrier was 41 kJ/mol (13%). The reaction enthalpies moved by a mean of 0.1 kJ/mol (0.04%). That leaves out 1 whose repeat hadn't ended.", "products_less_reactants": {"enthalpy_at_298_K_kJ_per_mol": {"ωB97M-V": 65.8, "PBE0-D3(BJ)": 69.5, "r²SCAN-D4": 64.2, "ωB97M(2)": 68.7, "CCSD(T)": 68.6}, "agreement": "The 5 values agree on its sign. They span 5 kJ/mol, or 8% of ωB97M-V's.", "its_parts_kJ_per_mol": {"ωB97M-V electronic energy": 67.7, "spin–orbit shift": 0.0, "PBE0-D3(BJ) zero-point energy": 1.9, "heating to 298 K": -3.8}, "PBE0-D3(BJ)_entropy_at_298_K_J_per_mol_K": 15, "ωB97M-V_Gibbs_energy_at_1_bar_kJ_per_mol": {"298 K": 61, "500 K": 57, "700 K": 53}, "D3(BJ)_dispersion's_part_of_PBE0's_value_kJ_per_mol": 5.2}, "barrier": {"path": "One step, in the reactant's spin, in which one molecule of the co-reactant binds to the centre, and passes a hydrogen to the leaving ligand's donor atom. No other mechanism was searched, and one may be faster. Any complex of the two reactants isn't calculated here. Where a Lewis acid meets a base such as NH3 or H2O, the barrier from their complex can be higher by 100 kJ/mol or more.", "search": "It's the lowest found in 24 tries with the learned potential OrbMol-v2, refined in PBE0-D3(BJ). Only the potential's own saddle, which lies close by, was followed downhill to both sides.", "check_against_measurements": "This kind of step is unchecked, as the check had no such case. A check on 9 measured activation energies (of β-hydride elimination from alkyls of B, Al and Ga, and of the decay of SiH4, Si2H6 and GeH4) missed its marks, as only 5 gave a saddle in PBE0. With ωB97M-V added for such saddles, 9 of the same cases give one, and ωB97M-V is off by a mean of 10 kJ/mol (6.3%), and most on Si2H6, whose saddle lies under its products. Its changes between like molecules are 83% off, and too few are clear for a verdict.", "notes": ["In enthalpy the saddle lies below the separate products, so parting those takes more than this barrier."], "from_the_separate_reactants_to_the_saddle_without_tunnelling": {"enthalpy_at_298_K_kJ_per_mol": {"ωB97M-V": 19.9, "PBE0-D3(BJ)": 13.2, "r²SCAN-D4": -2.3, "ωB97M(2)": 19.9, "CCSD(T)": 16.7}, "agreement": "The 5 values leave its sign open, as at least one is within 4 kJ/mol of zero. They span 22 kJ/mol, or 111% of ωB97M-V's.", "its_parts_kJ_per_mol": {"ωB97M-V electronic energy": 28.9, "spin–orbit shift": 0.0, "PBE0-D3(BJ) zero-point energy": -4.7, "heating to 298 K": -4.3}, "PBE0-D3(BJ)_entropy_at_298_K_J_per_mol_K": -143, "ωB97M-V_Gibbs_energy_at_1_bar_kJ_per_mol": {"298 K": 63, "500 K": 93, "700 K": 122}, "D3(BJ)_dispersion's_part_of_PBE0's_value_kJ_per_mol": -9.6}, "saddle_in_PBE0-D3(BJ)": {"imaginary_wavenumber_cm⁻¹": 629, "breaking": [{"bond": "O–H", "length_Å": 1.442, "order": 0.28}, {"bond": "Sr–C", "length_Å": 3.016, "order": 0.0}], "forming": [{"bond": "C–H", "length_Å": 1.264, "order": 0.56}, {"bond": "Sr–O", "length_Å": 2.286, "order": 0.2}], "moving_hydrogen's_intrinsic_charge_e": 0.25, "centre's_intrinsic_charge_e": 1.89, "atoms_Å": "Sr 0.000 0.000 0.000; C 1.733 1.464 -1.655; C 2.097 1.810 -0.338; C 2.672 0.673 0.268; C 2.661 -0.375 -0.674; C 2.079 0.114 -1.863; H 1.294 2.127 -2.387; H 1.997 2.788 0.112; H 3.090 0.627 1.265; H 3.069 -1.366 -0.526; H 1.960 -0.437 -2.786; C -3.014 -0.115 -0.030; C -2.724 1.316 0.022; C -2.135 1.698 -1.152; C -2.081 0.554 -2.030; C -2.638 -0.515 -1.384; H -3.954 -0.478 0.385; H -2.920 1.951 0.874; H -1.766 2.686 -1.392; H -1.666 0.555 -3.028; H -2.758 -1.511 -1.786; O -1.142 -1.236 1.547; H -2.238 -0.699 0.779; H -1.450 -1.794 2.256"}}, "rates": {"method": "Transition-state theory for this one path, with no tunnelling or recrossing, for a free precursor molecule in 100 Pa of the co-reactant. It's capped where the step or its reverse would outrun the collisions of hard spheres 5 Å across. Where the two bind by over about 90 kJ/mol, most of the precursor can be held as their complex, and reacts more slowly than this. It's the forward rate alone, in the high-pressure limit, so a small molecule at a reactor's pressure can be far slower, and a surface far faster. The rates aren't checked against measurements, and an error of 10 kJ/mol changes one 8-fold at 300 °C. The methods share their entropies, whose error can be tenfold too, and isn't in the spread.", "200 °C": {"log10_of_the_rate_per_s": {"ωB97M-V": 0.2, "PBE0-D3(BJ)": -0.1, "r²SCAN-D4": 0.5, "ωB97M(2)": 0.0, "CCSD(T)": 0.1}, "spread_across_methods_in_powers_of_ten": 0.6, "in_ωB97M-V": {"set_by": "the saddle", "ΔH_kJ_per_mol": 20, "log10_of_the_prefactor_of_exp(−ΔH/RT)_per_s": 2.5}}, "300 °C": {"log10_of_the_rate_per_s": {"ωB97M-V": 0.6, "PBE0-D3(BJ)": 1.3, "r²SCAN-D4": 1.7, "ωB97M(2)": 0.6, "CCSD(T)": 0.9}, "spread_across_methods_in_powers_of_ten": 1.1, "in_ωB97M-V": {"set_by": "the saddle", "ΔH_kJ_per_mol": 21, "log10_of_the_prefactor_of_exp(−ΔH/RT)_per_s": 2.6}}, "400 °C": {"log10_of_the_rate_per_s": {"ωB97M-V": 1.0, "PBE0-D3(BJ)": 1.5, "r²SCAN-D4": 2.6, "ωB97M(2)": 1.0, "CCSD(T)": 1.2}, "spread_across_methods_in_powers_of_ten": 1.6, "in_ωB97M-V": {"set_by": "the saddle", "ΔH_kJ_per_mol": 22, "log10_of_the_prefactor_of_exp(−ΔH/RT)_per_s": 2.7}}}, "species": [{"species": "SrCp2", "name": "bis(cyclopentadienyl)strontium", "formula": "C10H10Sr", "spin": "singlet", "starts_relaxed": {"by the learned potential": 32, "by DFT, until clearly higher": 1}, "in_PBE0-D3(BJ)": {"bonds_to_the_centre": [{"ligand": "Cp", "count": 2, "binds": "by 5 of its 5 possible donor atoms", "distances_Å": {"Sr–C": [2.783, 2.783, 2.783, 2.784, 2.784]}, "sum_of_those_bonds'_orders": 0.35, "ligand's_intrinsic_charge_e": -0.96}], "angles_degrees": {"Cp–Sr–Cp": [178]}, "centre's_charge_e": {"intrinsic": 1.91, "Bader": 1.53}, "dipole_moment_D": 0.21, "highest_filled_level_eV": -6.09, "orbital_gap_eV": 5.17, "zero_point_energy_kJ_per_mol": 434.3, "entropy_at_298_K_J_per_mol_K": 426, "strongest_harmonic_infrared_bands_[cm⁻¹,km/mol]": [[276, 85], [770, 461], [1034, 97], [1160, 5], [3228, 41]], "atoms_Å": "Sr 0.000 0.000 0.000; C 2.584 0.719 -0.744; C 2.500 1.054 0.623; C 2.423 -0.145 1.362; C 2.460 -1.221 0.452; C 2.560 -0.688 -0.850; H 2.699 1.415 -1.563; H 2.539 2.053 1.036; H 2.394 -0.226 2.441; H 2.464 -2.271 0.710; H 2.653 -1.258 -1.764; C -2.542 -0.813 0.788; C -2.557 0.590 0.925; C -2.505 1.154 -0.366; C -2.458 0.100 -1.301; C -2.481 -1.117 -0.588; H -2.615 -1.531 1.594; H -2.646 1.137 1.854; H -2.548 2.209 -0.601; H -2.458 0.205 -2.378; H -2.500 -2.107 -1.021"}}, {"species": "H2O", "name": "water", "formula": "H2O", "smiles": "O", "spin": "singlet"}, {"species": "SrCp(OH)", "name": "(cyclopentadienyl)(hydroxo)strontium", "formula": "C5H6OSr", "spin": "singlet", "starts_relaxed": {"by the learned potential": 32, "by DFT, until clearly higher": 1}, "in_PBE0-D3(BJ)": {"bonds_to_the_centre": [{"ligand": "Cp", "count": 1, "binds": "by 5 of its 5 possible donor atoms", "distances_Å": {"Sr–C": [2.797, 2.798, 2.799, 2.799, 2.8]}, "sum_of_those_bonds'_orders": 0.32, "ligand's_intrinsic_charge_e": -0.96}, {"ligand": "OH", "count": 1, "distances_Å": {"Sr–O": 2.145}, "bond_order": 0.36, "relaxed_force_constant_N_per_m": 218, "ligand's_intrinsic_charge_e": -0.97}], "angles_degrees": {"Cp–Sr–O": [179]}, "centre's_charge_e": {"intrinsic": 1.92, "Bader": 1.61}, "dipole_moment_D": 0.83, "highest_filled_level_eV": -6.19, "orbital_gap_eV": 5.13, "zero_point_energy_kJ_per_mol": 249.2, "entropy_at_298_K_J_per_mol_K": 357, "strongest_harmonic_infrared_bands_[cm⁻¹,km/mol]": [[403, 245], [509, 220], [770, 221], [1033, 55], [3991, 36]], "atoms_Å": "Sr 0.000 0.000 0.000; C 2.191 -1.723 -0.266; C 1.774 -1.881 1.072; C 2.062 -0.685 1.763; C 2.656 0.212 0.851; C 2.736 -0.429 -0.402; H 2.151 -2.480 -1.038; H 1.359 -2.781 1.505; H 1.905 -0.508 2.818; H 3.035 1.198 1.086; H 3.187 -0.021 -1.297; O -1.929 0.788 -0.507; H -2.783 1.142 -0.734"}}, {"species": "CpH", "name": "cyclopentadiene", "formula": "C5H6", "smiles": "C1=CCC=C1", "spin": "singlet"}], "run_times": ["search over shapes, conformers and spins, with the learned potential OrbMol-v2, 4 runs (3 to 21 atoms): 13 to 96 s each on 4 vCPUs (AMD EPYC, Intel Xeon).", "PBE0-D3(BJ) relaxations and vibrations, in the DFT code, 2 runs (13 to 21 atoms): 141 to 288 s each on 8 vCPUs (AMD EPYC).", "single points in four functionals, with PBE0's charges and bond orders, in the DFT code, 2 runs (13 to 21 atoms): 106 to 220 s each on 8 vCPUs (AMD EPYC).", "PBE0-D3(BJ) relaxations and vibrations, in the DFT code, 2 runs (3 to 11 atoms): 7 to 23 s each on 4 vCPUs (AMD EPYC).", "single points in four functionals, with PBE0's charges and bond orders, in the DFT code, 2 runs (3 to 11 atoms): 13 to 40 s each on 4 vCPUs (AMD EPYC).", "PBE0 single points without and with spin–orbit coupling, in the DFT code, 2 runs (21 to 24 atoms): 17 to 21 s each on 8 vCPUs (AMD EPYC).", "CCSD(T) in a triple-zeta basis, and MP2 in a quadruple-zeta one, in the DFT code (21 atoms): 774 s on 32 vCPUs (AMD EPYC).", "PBE0 single points without and with spin–orbit coupling, in the DFT code, 3 runs (3 to 13 atoms): 3 to 18 s each on 4 vCPUs (AMD EPYC).", "CCSD(T) in a triple-zeta basis, and MP2 in a quadruple-zeta one, in the DFT code (3 atoms): 3 s on 4 vCPUs (AMD EPYC).", "CCSD(T) in a triple-zeta basis, and MP2 in a quadruple-zeta one, in the DFT code (13 atoms): 175 s on 16 vCPUs (AMD EPYC).", "CCSD(T) in a triple-zeta basis, and MP2 in a quadruple-zeta one, in the DFT code (11 atoms): 24 s on 8 vCPUs (AMD EPYC).", "search for the saddle point, with the learned potential OrbMol-v2 (24 atoms): 542 s on 4 vCPUs (AMD EPYC).", "PBE0-D3(BJ) saddle search and vibrations, in the DFT code (24 atoms): 166 s on 16 vCPUs (AMD EPYC).", "single points in four functionals, with PBE0's charges and bond orders, in the DFT code (24 atoms): 148 s on 16 vCPUs (AMD EPYC).", "CCSD(T) in a triple-zeta basis, and MP2 in a quadruple-zeta one, in the DFT code (24 atoms): 45 s on one H200."]}